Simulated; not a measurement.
{"formula": "V12CrAl3", "space_group": "Pmmm", "property": "orbital make-up of the electronic states", "method": {"name": "r²SCAN, with Löwdin's projections of the states", "program": "our DFT code", "known_error": "In our tests on 61 crystals, our DFT code and VASP agreed within 0.05 eV on a centre and 1 point on a share nine times in ten, but another choice of orbitals often changes a share by 10 to 60% of itself, and typically moves a centre by 0.1 eV, or by 0.3 for an early metal's d and 0.7 for a metal's p."}, "notes": ["Our DFT code projects the states on free atoms' orbitals, made orthogonal by Löwdin's method, and our own script averages over energy, so counts and shares are approximate.", "A shell's centre is the mean energy of the middle 80% of its filled states, over all its element's atoms, and its marks are the means around their 10% and 90% points. Its count includes its share of the bonds, so a formally empty shell has one too.", "Energies are from the Fermi level, and states are counted down to −17 eV. A shell may have gaps between its marks, so its centre is a mean and needn't be a level. Weight in a distant band can pull a mark far out, and the centre too.", "Densities of states are of both spins, and are converged to about 5%, except beside narrow peaks and in dips. Those at the Fermi level are averaged over about 0.1 eV, so beside a steep edge they take in its tail.", "The rest of the states lies in shells that aren't named, such as most elements' outer s, or in no orbital, as between the atoms. Most metals' empty p shells aren't projected on, so their neighbours' counts and shares take in part of that weight.", "The remaining notes are on the crystal's structure and ground state.", "r²SCAN puts the magnetic metals Cr, Fe and Co too low in energy beside many of their compounds, so one that has been made can seem unstable, most of all where that element is among its competing phases.", "r²SCAN can give a metal moments that are too large, or that the real one lacks, and can choose the wrong order."], "structure": {"cell": {"a": 4.774, "b": 4.784, "c": 9.491}, "sites": [["V", "2i", 0.2567, 0, 0], ["V", "2j", 0.2545, 0, 0.5], ["V", "2r", 0, 0.5, 0.1218], ["V", "2r", 0, 0.5, 0.3767], ["V", "4v", 0.5, 0.2555, 0.2448], ["Cr", "1f", 0.5, 0.5, 0], ["Al", "1h", 0.5, 0.5, 0.5], ["Al", "2q", 0, 0, 0.25]], "relaxed_in": "r²SCAN", "starting_structure": "a calculated one from the Alexandria database"}, "values": {"filled_shells": {"V 3d": {"electrons_per_atom": 4.0, "centre_eV": -1.42, "lower_mark_eV": -3.2, "upper_mark_eV": -0.3}, "Cr 3d": {"electrons_per_atom": 5.1, "centre_eV": -1.79, "lower_mark_eV": -3.0, "upper_mark_eV": -0.5}, "Al 3p": {"electrons_per_atom": 2.6, "centre_eV": -2.62, "lower_mark_eV": -4.6, "upper_mark_eV": -0.9}}, "states_at_the_fermi_level_per_eV_per_atom": 0.79, "mean_states_per_eV_per_atom_in_ranges_from_the_fermi_level": {"−1.5 to 0 eV": 1.36, "−0.3 to 0 eV": 1.2, "0 to 0.3 eV": 0.79, "0 to 1.5 eV": 0.82}, "shares_at_the_fermi_level_percent": {"V 3d": 86, "Al 3p": 3, "Cr 3d": 2, "the rest": 9}, "states_at_the_fermi_level_per_eV_per_atom_of_its_element": {"V 3d": 0.9, "Cr 3d": 0.25, "Al 3p": 0.14}}, "ground_state": {"method": "r²SCAN", "program": "our DFT code", "energy_above_hull_meV_per_atom": 78, "magnetic_order": "ferrimagnetic"}, "notes_on_the_results": {"notes": ["Within 1.5 eV of the Fermi level the density of states, per eV and atom and averaged over about 0.1 eV, is highest (1.53) at −1.05 eV. It stays above half of that from −2.23 to +0.03 eV, which reaches beyond those 1.5 eV. Within 1.5 eV of the Fermi level it is lowest (0.69) at +1.30 eV."]}, "run_times": {"this_property": ["Our DFT code, r²SCAN single point with density of states (16 atoms, 256 k-points, 1,372-point k-mesh for the density of states, spin-polarised): 2.4 min on 16 vCPUs (AMD EPYC)."]}}